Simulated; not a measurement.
{"film": "amorphous Si₃N₄", "guest": "Rb", "method": "Plane-wave PAW DFT in our DFT code, at Γ, in fixed periodic cells with one added atom of the guest. Many starts were proposed by a learned potential, and r²SCAN found every structure here, with a cutoff of 330 eV, coarse grids and a held total spin. Energies are single points at those structures, with a free spin and the program's search for lower electronic states, in r²SCAN, r²SCAN+rVV10 and PBEsol at 570 eV, and in HSE06 and DD-PBE0 at 510 eV. (The cutoffs are smooth, and the program's warnings quote their upper ends, 10% higher.) Another method may prefer another site, spin or path than r²SCAN's. DD-PBE0 is PBE0 with 1/ε∞ of exact exchange, here 0.24. A full shell with a wide gap was tested for a magnetic state only in r²SCAN. There is no spin–orbit coupling, and no thermal or zero-point term. A cell's highest filled and lowest empty Kohn–Sham levels are given where they lie at the guest, shifted for its images, which can put them outside the gap.", "cells": "The film is modelled by 6 periodic cells, with no surface, which were chosen from 32 for a low energy, a wide gap and few dangling bonds. First learned NEP potentials quenched them from the melt at a median rate of about 20 K/ps and a chosen density, with springs against gas molecules, and the learned PET-MAD-S 1.6 annealed those. r²SCAN, in an earlier build of our DFT code, then aged each by keeping whichever of over 100 local disturbances lowered it, and r²SCAN+rVV10 relaxed it to zero stress. This record uses 4 of them.", "check_against_measurements": "We found no measured energy of solution or charge level to check these against. Ten ions' bonds in silica, two silicate glasses and As₂Se₃ were a mean of 3.7% from those in X-ray absorption, and mostly too long, which missed our mark of 3%. The measured ions have compensating charges nearby, which these lack, and six are in a glass of another composition.", "known_errors": "Cells scatter by a median 0.14 eV, and in 10 trials another seed's first search moved the stablest energy by a mean of 0.15 eV (each about 6% of a typical one), and at worst by 0.65 eV. In cells four times as large, 9 energies at charge +1 moved by a mean of 0.02 eV (about 1%), 16 at +2 by 0.10 eV (2%), and 10 at higher charges by 0.25 eV (5%), and at worst by 0.53 eV. About a tenth of charged sites have a potential that is centred away from the guest, and can be further off. VASP's r²SCAN, at the same structures, differed from 21 energies of solution by a mean of 0.04 eV (1.5%). A search twice as hard found a site over 0.1 eV lower for 16 of 81 charges, and ended that much higher for 3. Real films have rarer and deeper sites, and other defects, than a few small cells do, and their density may differ.", "film_alone": {"atoms_in_a_cell": {"N": 64, "Si": 48}, "density_g_per_cm3": 3.08, "r²SCAN_permittivity_at_Γ_as_a_median_of_three_cells": {"static": 8.44, "optical": 4.11}, "gap_at_Γ_eV": {"r²SCAN": 3.44, "r²SCAN+rVV10": 3.4, "PBEsol": 2.91, "HSE06": 4.31, "DD-PBE0": 4.98}, "flaws_summed_over_these_cells": {"N with 4 bonds": 14, "N with 2 bonds": 8, "Si with 5 bonds": 6}}, "definitions": "An energy of solution is that of moving one atom from its own crystal (bcc Rb, relaxed in each semilocal method on a dense mesh), or from the vacuum, to the lowest site found in a cell. Any electrons go to or from the middle of that method's gap. A real contact sets another Fermi level, and each eV higher adds the charge × 1 eV, so a negative energy needn't mean that the metal dissolves. A charge is the whole cell's, and needn't be the guest's oxidation state. Its images are corrected by Kumagai and Oba's scheme. Charges from 0 to +1 were tried. A learned potential relaxed over 100 starts in a cell, in its voids and its bonds, and at each charge r²SCAN relaxed the lowest few and some others. The guest replaces no atom, so a slow reaction with the film could end lower. A charge has values only if r²SCAN leaves no loose electron, hole or spin in the film in at least half of the cells, though the film's own bonds may take up or give a pair of electrons. A level under 0 or over the gap lies in a band. Two of the film's atoms count as bonded up to 0.33 Å over their covalent radii's sum, unless both are Si, Ge, B or P and they share two or more N, O or C neighbours. A bond is listed as broken or made only if their distance also changes by over 0.5 Å, and a metal's contacts with metals, Si or Ge aren't listed.", "stablest_charge_at_mid-gap": {"r²SCAN": "+1", "r²SCAN+rVV10": "+1", "PBEsol": "+1", "HSE06": "+1", "DD-PBE0": "+1"}, "its_mean_energy_of_solution_eV": {"from_its_crystal": {"r²SCAN": -0.07, "r²SCAN+rVV10": -0.41, "PBEsol": -0.26}, "from_the_free_atom": {"r²SCAN": -0.81, "r²SCAN+rVV10": -1.24, "PBEsol": -1.09, "HSE06": -0.74, "DD-PBE0": -0.76}}, "references'_moments_μB": {"the_free_atom": 1.0}, "methods_agree_on": {"the_sign_from_its_crystal": true, "the_sign_from_the_free_atom": true}, "by_charge": {"+1": {"mean_from_its_crystal_eV": {"r²SCAN": -0.07, "r²SCAN+rVV10": -0.41, "PBEsol": -0.26}, "mean_from_the_free_atom_eV": {"r²SCAN": -0.81, "r²SCAN+rVV10": -1.24, "PBEsol": -1.09, "HSE06": -0.74, "DD-PBE0": -0.76}, "r²SCAN_lowest_sites": {"cell 1": {"from_its_crystal_eV": -1.07, "charge_correction_in_that_eV": 0.12, "film's_bonds_changed": {"broken": {"Si–N": 6}, "made": {"Si–N": 9}}, "neighbours_Å": "N 2.72, N 2.87, N 2.88, N 2.92, N 2.94, N 2.98, N 3.04, N 3.08, N 3.27, N 3.48", "guest's_Bader_charge_e": 0.81, "cell's_moment_μB": 0, "atoms_within_3.6_Å_of_the_guest_xyz": "N -1.25 2.10 -1.20; N -1.39 -2.33 -0.94; N 1.01 2.19 1.59; N 0.13 -2.45 1.58; N 2.08 1.81 -1.03; N 2.54 -1.43 0.64; N 0.16 0.72 -2.95; N 1.20 -0.24 2.83; Si 1.60 -1.75 2.11; Si -2.70 1.23 -1.36; Si -0.23 -3.26 0.09; N -3.23 -0.19 -0.50; Si -2.81 -1.84 -0.03; Si 1.61 2.97 0.18; Si 1.74 1.24 -2.65; N -2.58 -1.63 1.68; Si -0.49 2.63 2.40"}, "cell 2": {"from_its_crystal_eV": 1.51, "charge_correction_in_that_eV": 0.27, "film's_bonds_changed": "none", "neighbours_Å": "N 2.51, N 2.65, N 2.70, N 2.75, N 2.80, N 2.84, Si 2.85, N 2.91, N 2.93, N 3.01, N 3.13", "guest's_Bader_charge_e": 0.76, "cell's_moment_μB": 0, "atoms_within_3.6_Å_of_the_guest_xyz": "N -1.95 0.54 1.48; N -1.19 -1.43 -1.88; N 0.20 1.44 -2.28; N 2.49 0.35 -1.13; N 1.72 -2.02 -0.89; N 1.37 2.49 0.07; Si 2.55 1.22 0.30; N -0.07 -0.99 2.73; Si -1.69 -1.06 2.12; N 2.30 0.24 1.80; Si 0.42 -2.03 -2.07; N -1.76 -2.29 0.86; Si 1.59 0.53 -2.56; Si 0.97 0.39 2.94; N 0.28 1.88 2.48; Si 0.54 2.92 -1.41; Si -3.22 0.61 0.30; Si -2.39 -2.12 -0.78; Si -1.47 1.94 2.45; Si 3.19 -1.18 -1.02"}, "cell 3": {"from_its_crystal_eV": -0.18, "charge_correction_in_that_eV": 0.25, "film's_bonds_changed": "none", "neighbours_Å": "N 2.64, N 2.69, N 2.69, N 2.88, N 2.93, N 2.93, Si 3.08, N 3.14, N 3.23, N 3.25, N 3.30", "guest's_Bader_charge_e": 0.78, "cell's_moment_μB": 0, "highest_filled_level": {"over_the_film's_valence_edge_eV": -0.54, "share_on_the_guest": 0.01}, "atoms_within_3.6_Å_of_the_guest_xyz": "N -0.69 -0.87 -2.39; N 1.43 -1.94 1.19; N -0.82 -0.70 2.47; N -2.29 -1.73 -0.30; Si 0.50 0.30 -2.86; N 1.82 0.94 -2.09; N 0.80 2.82 0.09; Si 0.11 0.82 2.92; Si 0.15 -2.14 2.19; Si 2.19 2.01 0.80; N 1.75 1.22 2.31; N -0.90 2.05 2.32; N 3.14 0.75 0.05; N -3.06 0.43 1.00; Si -0.67 3.08 0.96; N -1.96 2.64 -0.19; Si -3.39 -0.56 -0.41; Si -2.59 -0.46 2.41"}, "cell 4": {"from_its_crystal_eV": -0.55, "charge_correction_in_that_eV": 0.2, "film's_bonds_changed": {"broken": {"Si–N": 1}, "made": {"Si–N": 1}}, "neighbours_Å": "N 2.63, N 2.80, N 2.80, N 2.92, N 2.99, N 3.01, N 3.12, N 3.13, N 3.30", "guest's_Bader_charge_e": 0.8, "cell's_moment_μB": 0, "highest_filled_level": {"over_the_film's_valence_edge_eV": -0.3, "share_on_the_guest": 0.01}, "atoms_within_3.6_Å_of_the_guest_xyz": "N 1.21 -0.68 2.23; N 1.39 1.83 -1.60; N -2.52 0.96 0.77; N 2.31 -1.78 -0.11; N -0.06 -2.55 -1.56; N -0.28 2.30 1.93; Si 1.64 -2.06 1.46; Si -1.61 2.44 0.85; N -1.96 -0.83 -2.29; N -1.03 2.88 -0.67; Si 1.58 -2.26 -1.60; Si -0.13 2.49 -2.13; N -2.28 -2.39 -0.01; Si -0.77 -3.28 -0.18; N 1.74 -0.99 -2.72; N 0.26 -3.17 1.21; Si 2.38 0.62 -2.42; N 2.96 1.85 0.65"}}}}, "charges_with_no_value": {"0": "In r²SCAN much of the spin lies in the film, away from the guest, in most or all of the cells."}, "doubts": ["Some of these results are doubtful; see the notes after them."], "notes_on_the_results": {"doubts": ["At charge +1 in cell 1, the guest binds to or undoes a flaw of the cell's own (N with 2 bonds, N with 4 bonds, Si with 5 bonds), which may hold some of the charge, and may be rarer in a real film.", "At charge +1 in cell 1, the film ends 0.45 eV lower in r²SCAN once the guest is taken out again, and that gain isn't counted.", "At charge +1 in cell 3, the guest binds to or undoes a flaw of the cell's own (N with 2 bonds), which may hold some of the charge, and may be rarer in a real film.", "At charge +1 in cell 4, the guest binds to or undoes a flaw of the cell's own (N with 2 bonds), which may hold some of the charge, and may be rarer in a real film."]}, "run_times": ["the guest's starting places, by geometry alone, 4 runs: 13 to 16 s each on 4 vCPUs (AMD EPYC).", "relaxations with a learned potential, and not DFT, 16 runs (113 atoms): 7 to 39 s each on one shared H100.", "relaxations at each charge, in r²SCAN at the searches' cutoff, in our DFT code, 4 runs (113 atoms): 473 to 823 s each on 8 vCPUs (AMD EPYC).", "single points in r²SCAN, then r²SCAN+rVV10, then PBEsol, with the search for lower states, in our DFT code, 8 runs (112 to 113 atoms): 47 to 187 s each on 8 vCPUs (AMD EPYC, Intel Xeon).", "single points in HSE06, then DD-PBE0, with the search for lower states, in our DFT code, 4 runs (112 atoms): 13 to 22 s each on one H200.", "relaxations at each charge, in r²SCAN at the searches' cutoff, in our DFT code: 5 s on 4 vCPUs (Intel Xeon).", "single points in HSE06, then DD-PBE0, with the search for lower states, in our DFT code (113 atoms): 15 s on one H100.", "relaxations of the film with the guest taken out, in r²SCAN at the searches' cutoff, in our DFT code, 4 runs (112 atoms): 28 to 274 s each on 4 vCPUs (AMD EPYC, Intel Xeon).", "single points in r²SCAN, with the search for lower states, in our DFT code, 2 runs (112 atoms): 52 to 96 s each on 8 vCPUs (Intel Xeon).", "single points in HSE06, then DD-PBE0, with the search for lower states, in our DFT code, 3 runs (113 atoms): 146 to 250 s each on 16 vCPUs (AMD EPYC 9755, Intel Xeon).", "the free atom in r²SCAN, in our DFT code (1 atoms): 24 s on 8 vCPUs (AMD EPYC).", "the free atom in r²SCAN+rVV10, in our DFT code (1 atoms): 31 s on 8 vCPUs (AMD EPYC).", "the free atom in PBEsol, in our DFT code (1 atoms): 10 s on 8 vCPUs (AMD EPYC).", "the free atom in HSE06, in our DFT code (1 atoms): 27 s on 8 vCPUs (AMD EPYC).", "the free atom in DD-PBE0, in our DFT code (1 atoms): 50 s on 8 vCPUs (AMD EPYC).", "the guest's own crystal, relaxed in r²SCAN, in our DFT code (1 atoms): 12 s on 8 vCPUs (AMD EPYC).", "the guest's own crystal, relaxed in r²SCAN+rVV10, in our DFT code (1 atoms): 15 s on 8 vCPUs (AMD EPYC).", "the guest's own crystal, relaxed in PBEsol, in our DFT code (1 atoms): 9 s on 8 vCPUs (AMD EPYC)."]}